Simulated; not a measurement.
{"formula": "La3Ni4Sn4", "space_group": "Immm", "property": "optical response and colour of a metal", "method": {"name": "r²SCAN", "program": "dft", "known_error": "In our tests on 21 metals, its reflectance near 633 nm missed the measured one by 4 percentage points in the median, but by 19 to 28 in copper, TiN and AuAl₂, and in an earlier test by 38 in VN."}, "notes": ["The spectrum is that of independent particles, without local fields or spin–orbit coupling. The free electrons' damping isn't calculated, but taken as 0.1 eV. The transitions between bands are smeared by 0.1 eV, and their lifetimes, which would smooth peaks and dips, are left out.", "A reflectance is a flat surface's at normal incidence, and the colour is that of its mirror reflection in daylight. They and ε are means over polarisations. The film is free-standing and has that mean ε, and the sunlight is AM1.5G. The sphere is far smaller than the wavelength, and a value for a range is a mean over photon energy.", "r²SCAN misplaces the f levels of La, so the transitions from or to them are unreliable.", "The lowest plasmon is taken as the first energy at which ε₁ rises through zero with an ε₂ under 2, or under 5 if that zero is sharp. The strongest peak of energy loss can lie far higher. Over 8 eV ε₁ often grazes zero, so the plasmon can be many eV wide, and another zero could have counted. Its energy hasn't been tested against measurement."], "structure": {"cell": {"a": 4.398, "b": 4.488, "c": 25.37}, "sites": [["La", "2a", 0, 0, 0], ["La", "4j", 0.5, 0, 0.3455], ["Ni", "4i", 0, 0, 0.2497], ["Ni", "4j", 0.5, 0, 0.1001], ["Sn", "4i", 0, 0, 0.4435], ["Sn", "4j", 0.5, 0, 0.2]], "relaxed_in": "r²SCAN", "starting_structure": "a calculated one from the Alexandria database"}, "values": {"unscreened_plasma_energy_of_free_electrons_eV": 3.01, "least_unscreened_plasma_energy_over_polarisations_eV": 2.3, "polarisation_of_plasmon_and_onset": "along a", "lowest_plasmon_eV": 13.04, "interband_onset_eV": null, "reflectance_percent": {"450 nm": 40, "550 nm": 42, "633 nm": 43, "650 nm": 44}, "permittivity_at_633_nm": {"ε1": 1.1, "ε2": 11}, "interband_ε2": {"0.5 eV": 61, "0.75 eV": 40, "1 eV": 23, "1.25 eV": 18, "1.5 eV": 17, "2 eV": 11, "3 eV": 9.6, "5 eV": 8.5}, "colour_CIELAB": {"L*": 71, "a*": 1, "b*": 2, "C*": 2}, "sunlight_absorbed_by_an_opaque_piece_percent": 49, "daylight_through_a_10_nm_film_percent": 37, "width_of_hyperbolic_range_eV": 0.0, "absorption_of_a_small_sphere_in_water_um2_per_um3": {"400 to 700 nm": 19, "700 to 1350 nm": 7.8}, "mean_interband_ε2_from_800_to_2500_nm": 29}, "ground_state": {"method": "r²SCAN", "program": "dft", "energy_above_hull_meV_per_atom": 34, "magnetic_order": "none"}, "notes_on_the_results": {"notes": ["The free electrons' plasma energy is 3.01 eV (3.4 along a, 3.2 along b and 2.3 along c). The plasmon is given for light polarised along a, where the crystal conducts best. That polarisation's ε₁ first rises through zero at 1.08 eV, but with an ε₂ of 15 that is too damped to count as a plasmon. The lowest zero that is sharp, or has little loss, is the plasmon at 13.04 eV.", "For light polarised along a, the ε₂ of the transitions between bands is already over 1 at 0.3 eV, the lowest energy that is looked at, so no onset is given. A clear window, in which it stays under 1 just above the plasmon, is looked for only where the plasmon lies under 5 eV.", "At 633 nm, by axis, ε is 1.2 + 13i along a, 3.7 + 10i along b and −1.7 + 11i along c. Depending on the polarisation, it reflects 45% along a, 38% along b and 47% along c, a contrast of 10 points by the unrounded values.", "The absorption of a small sphere of it in water has no strong, clear peak between 0.5 and 5 eV, but rises to 58 μm² per μm³ by 5 eV. The sphere's plasmon needs ε₁ near −3.5 and a small ε₂.", "From 4.24 eV to 5.02 eV, ε₁ is negative for one polarisation and positive for another, and that is the widest of several such stretches. But to count as hyperbolic it has to be larger in size than ε₂ in both, and no such range is 0.05 eV wide. Within that stretch it comes nearest at 4.84 eV, where ε is 0.91 + 8.6i along a, −0.39 + 9.6i along b and −1.6 + 8.3i along c."]}, "run_times": {"this_property": ["r²SCAN single point with independent-particle optics (11 atoms, 240 k-points, 211 bands, k·p interpolation between the k-points): 5.3 min on 4 vCPUs (AMD EPYC)."]}}